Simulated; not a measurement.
{"property": "core-level binding energies and their shifts (XPS)", "surface": "bare Ru(0001)", "species": "AlMe2(OiPr) (isopropoxodimethylaluminium), adsorbed whole. Its Al is bonded to 3 Ru of the surface; its O is bonded to 1 Ru of the surface; 2 of its C are each bonded to 1 Ru of the surface.", "structure_from": "r²SCAN+rVV10 in our DFT code relaxed it, after a search with a learned potential. It's the lowest structure found in which the adsorbate stays whole, but the search also met a lower product of a reaction. In that functional it lies at -2.57 eV from the clean slab and the free adsorbate.", "series": ["Core levels after adsorption of compounds of Al on bare Ru(0001), changing the ligands", "Core levels after adsorption of AlMe2(OiPr) on the close-packed faces of bare metals, changing the metal", "Core levels after adsorption of AlMe2(OiPr) on the metals, nitrides and oxides that meet in selective deposition, changing the surface", "Core levels after adsorption of AlMe2(OiPr) on Ru(0001), changing how the surface is ended"], "slab": "The slab was cut from the bulk crystal, with 4 atomic layers. The lowest 2 are held at the bulk's places. Here its cell has 64 Ru, Al, 5 C, 13 H and O in all, on 1.01 nm², which makes 0.99 of the added species per nm².", "definition": "A binding energy is the energy that takes one electron out of that atom's core shell, with the other electrons relaxed and the nuclei held, as in the main line of an X-ray photoelectron spectrum (XPS). It counts from the Fermi level. For a shift from a gas, the clean face's work function is added. A shift is this line less the other, so that a positive one is a higher binding energy. Its initial-state part is the change in the depth of the shell's Kohn–Sham level without a hole, and its final-state part is the rest, which is negative where the hole is better screened. Satellites, multiplets and vibrations are left out.", "method": "Plane-wave PAW DFT in VASP 6.6.1, in r²SCAN, RPBE and PBEsol, all on that one structure, with a cutoff of 450 eV, real-space projectors, Gaussian smearing of 0.15 eV, a shifted 3×3 mesh, and the Coulomb kernel cut off across the vacuum. The PAW files are Ru, Al_GW, C, H and O. Each energy is the difference of two self-consistent total energies, with and without the hole (ΔSCF). The hole is spherical and has no spin, and the rest of the core is frozen. The runs have no spin. The electron goes to the Fermi level. Our own classical correction, for a charge and its mirror image with the calculated dipole, takes out the repulsion of the hole's periodic images. Charges are Bader's, from critic2, and count the hole's own. They're only a rough guide to a shift, since a hole makes its atom's basin swell, and the border between two atoms of one element moves easily. So a species' gain of Bader electrons overstates what the hole draws from the slab, most of all where its atom is bonded to the surface. A bond here is a distance within about 0.4 Å of the sum of two covalent radii.", "scale": "The calculation gives only differences, so each functional is made to match one measured line of each element, which no shift depends on: Al 2p3/2 at 72.7 eV from the Fermi level in aluminium (as given by Preobrajenski et al., 2021); O 1s at 539.9 eV in H2O gas (as given by Ozaki et al., 2016); C 1s at 290.84 eV in CH4 gas (as given by Wang and Chong, 2025); Ru 3d5/2 at 280 eV from the Fermi level in ruthenium (as given by the X-Ray Data Booklet).", "known_errors": "Our lab check was on faces of metals, clean and with atoms or small molecules. r²SCAN missed 19 measured shifts of the substrate's own top atoms by 0.07 eV on average, or 20% of their mean size (RPBE by 0.06 eV and PBEsol by 0.06 eV), and by 0.1 at most, and had the right sign in 15 of the 15 of 0.2 eV or more. It missed 34 binding energies by 0.20 eV on average, or 0.05% (RPBE by 0.26 eV and PBEsol by 0.27 eV), and by 0.7 at most. In a change of those from one species or surface to another it missed by 0.29 eV, or 23% of the changes' mean size. That met our own marks. It had no case like this one, with such a species on this sort of substrate, so these values' errors may be larger. The scale of Al is set in a metallic crystal, and carries over to other materials less well. On such scales r²SCAN's binding energies of gases were off from measurements by -0.1 to +0.1 eV for Sn, -1.2 to -0.3 eV for Ti, -1.1 to -0.3 eV for Cr, +0.3 to +0.4 eV for Fe and +0.2 to +0.9 eV for Co (at most 0.3%), and no other element was tested. A distance between such a line and another element's has that error too, and shifts between like compounds should be surer. On the molecules by which we chose the PAW files, r²SCAN's shifts differed on average from those of all-electron PySCF, whose whole core relaxes, by 0.15 eV for Al (6%; 6 molecules; 0.09 eV in the final-state part alone), 0.03 eV for O (2%; 8 molecules; 0.05 eV in the final-state part alone), 0.05 eV for C (1%; 10 molecules; 0.03 eV in the final-state part alone) and 0.34 eV for Ru (5%; 3 molecules; 0.07 eV in the final-state part alone). In tests on Al, Cu or Ru, a line moved by 0.02 eV on average and 0.07 at most with the holes twice as far apart, at the same coverage (6 holes, in PBEsol); by 0.01 eV on average and 0.02 at most with a finer k-mesh (6 holes, in PBEsol); by 0.04 eV on average and 0.14 at most with a cutoff of 600 eV and exact projectors (6 holes, in r²SCAN). At the top of a tall species the holes' distance moved one by 0.11 eV. No thicker slab of a metal was tested. No shift of a surface species from a free molecule was checked against measurements, and such a one also has the error of the face's vacuum level. The lines are for this coverage, and include the field of the species in the other cells. In three PBEsol tests outside metals, a quarter of the coverage moved a line by 0.14 to 0.37 eV, or 14 to 27% of the species' change to the vacuum level. A line also depends on its structure: bonds 0.02 Å shorter moved one molecule's Hf 4f by 0.22 eV.", "substrate": {"about": "Its own lines are of a hole in a supercell of 96 atoms of the bulk crystal, at the slab's calculated lattice. The scales' crystals have lattices of their own, so even a pure metal's line can differ a little from the one that sets its scale.", "binding_energy_eV": {"Ru 3d5/2": {"r²SCAN": 279.99, "RPBE": 280.0, "PBEsol": 279.99}}, "clean_face's_work_function_eV": {"r²SCAN": 5.05, "RPBE": 4.87, "PBEsol": 5.17}, "work_function_with_the_species_in_r²SCAN_eV": 3.83}, "lines": [{"line": "Al 2p3/2", "atom": "Al1", "which_is": "Al in AlMe2(OiPr), bonded to O and 2 C, and to 3 Ru of the surface", "atoms_like_it_with_itself": 1, "bond_lengths_ang": {"O": [1.77], "C": [2.0, 2.0], "surface Ru": [2.53, 2.55, 2.62]}, "height_over_the_clean_face's_outermost_heavy_atom_ang": 2.0, "binding_energy_eV": {"r²SCAN": 72.85, "RPBE": 72.86, "PBEsol": 72.77}, "shifts": [{"from": "free AlMe2(OiPr)'s Al bonded to O and 2 C", "eV": {"r²SCAN": -1.54, "RPBE": -1.62, "PBEsol": -1.43}, "initial-state_part_in_r²SCAN_eV": 1.35, "final-state_part_in_r²SCAN_eV": -2.89}], "in_r²SCAN": {"bader_charge_without_and_with_the_hole_e": [2.29, 1.95], "species'_gain_of_bader_electrons_with_the_hole": 1.1, "correction_for_the_hole's_images_already_included_eV": -0.01}}, {"line": "O 1s", "atom": "O2", "which_is": "O in AlMe2(OiPr), bonded to C and Al, and to Ru of the surface", "atoms_like_it_with_itself": 1, "bond_lengths_ang": {"C": [1.43], "Al": [1.77], "surface Ru": [2.19]}, "height_over_the_clean_face's_outermost_heavy_atom_ang": 2.2, "binding_energy_eV": {"r²SCAN": 531.41, "RPBE": 531.37, "PBEsol": 531.51}, "shifts": [{"from": "free AlMe2(OiPr)'s O bonded to C and Al", "eV": {"r²SCAN": -0.34, "RPBE": -0.46, "PBEsol": -0.24}, "initial-state_part_in_r²SCAN_eV": 2.31, "final-state_part_in_r²SCAN_eV": -2.65}], "in_r²SCAN": {"bader_charge_without_and_with_the_hole_e": [-1.32, -0.81], "species'_gain_of_bader_electrons_with_the_hole": 0.51, "correction_for_the_hole's_images_already_included_eV": -0.02}}, {"line": "C 1s", "atom": "C3", "which_is": "C in AlMe2(OiPr), bonded to 3 H and Al, and to Ru of the surface", "atoms_like_it_with_itself": 2, "bond_lengths_ang": {"H": [1.09, 1.1, 1.11], "Al": [2.0], "surface Ru": [2.54]}, "height_over_the_clean_face's_outermost_heavy_atom_ang": 2.6, "binding_energy_eV": {"r²SCAN": 283.46, "RPBE": 283.51, "PBEsol": 283.52}, "shifts": [{"from": "free AlMe2(OiPr)'s C bonded to 3 H and Al", "eV": {"r²SCAN": -1.07, "RPBE": -1.19, "PBEsol": -0.98}, "initial-state_part_in_r²SCAN_eV": 1.8, "final-state_part_in_r²SCAN_eV": -2.87}], "in_r²SCAN": {"bader_charge_without_and_with_the_hole_e": [-0.75, -1.39], "species'_gain_of_bader_electrons_with_the_hole": 0.53, "correction_for_the_hole's_images_already_included_eV": -0.02}}, {"line": "C 1s", "atom": "C4", "which_is": "C in AlMe2(OiPr), bonded to H, O and 2 C", "atoms_like_it_with_itself": 1, "bond_lengths_ang": {"H": [1.12], "O": [1.43], "C": [1.51, 1.51]}, "height_over_the_clean_face's_outermost_heavy_atom_ang": 2.9, "binding_energy_eV": {"r²SCAN": 286.12, "RPBE": 286.06, "PBEsol": 286.06}, "shifts": [{"from": "free AlMe2(OiPr)'s C bonded to H, O and 2 C", "eV": {"r²SCAN": -0.73, "RPBE": -0.86, "PBEsol": -0.71}, "initial-state_part_in_r²SCAN_eV": 1.72, "final-state_part_in_r²SCAN_eV": -2.45}], "in_r²SCAN": {"bader_charge_without_and_with_the_hole_e": [0.54, -0.55], "species'_gain_of_bader_electrons_with_the_hole": 0.5, "correction_for_the_hole's_images_already_included_eV": -0.05}}, {"line": "C 1s", "atom": "C5", "which_is": "C in AlMe2(OiPr), bonded to 3 H and C", "atoms_like_it_with_itself": 2, "bond_lengths_ang": {"H": [1.09, 1.09, 1.09], "C": [1.51]}, "height_over_the_clean_face's_outermost_heavy_atom_ang": 3.6, "binding_energy_eV": {"r²SCAN": 284.76, "RPBE": 284.78, "PBEsol": 284.67}, "shifts": [{"from": "free AlMe2(OiPr)'s C bonded to 3 H and C", "eV": {"r²SCAN": -0.49, "RPBE": -0.61, "PBEsol": -0.48}, "initial-state_part_in_r²SCAN_eV": 1.41, "final-state_part_in_r²SCAN_eV": -1.9}], "in_r²SCAN": {"bader_charge_without_and_with_the_hole_e": [0.07, -1.1], "species'_gain_of_bader_electrons_with_the_hole": 0.43, "range_of_the_like_atoms'_initial-state_shifts_from_this_one_eV": [0.0, 0.16], "correction_for_the_hole's_images_already_included_eV": -0.12}}, {"line": "Ru 3d5/2", "atom": "Ru6", "which_is": "surface Ru bonded to 9 Ru, and to O and Al of the species", "atoms_like_it_with_itself": 1, "bond_lengths_ang": {"Ru": "2.58 to 2.85", "species O": [2.19], "species Al": [2.62]}, "height_over_the_clean_face's_outermost_heavy_atom_ang": 0.0, "binding_energy_eV": {"r²SCAN": 279.85, "RPBE": 279.85, "PBEsol": 279.87}, "shifts": [{"from": "the substrate's own line", "eV": {"r²SCAN": -0.14, "RPBE": -0.15, "PBEsol": -0.12}, "initial-state_part_in_r²SCAN_eV": -0.11, "final-state_part_in_r²SCAN_eV": -0.03}], "in_r²SCAN": {"bader_charge_without_and_with_the_hole_e": [0.03, -0.24], "correction_for_the_hole's_images_already_included_eV": 0.0}}, {"line": "Ru 3d5/2", "atom": "Ru7", "which_is": "surface Ru bonded to 9 Ru, and to Al and C of the species", "atoms_like_it_with_itself": 2, "bond_lengths_ang": {"Ru": "2.61 to 2.85", "species Al": [2.53], "species C": [2.53]}, "height_over_the_clean_face's_outermost_heavy_atom_ang": 0.1, "binding_energy_eV": {"r²SCAN": 279.69, "RPBE": 279.7, "PBEsol": 279.72}, "shifts": [{"from": "the substrate's own line", "eV": {"r²SCAN": -0.3, "RPBE": -0.3, "PBEsol": -0.27}, "initial-state_part_in_r²SCAN_eV": -0.28, "final-state_part_in_r²SCAN_eV": -0.02}], "in_r²SCAN": {"bader_charge_without_and_with_the_hole_e": [-0.18, -0.4], "correction_for_the_hole's_images_already_included_eV": 0.0}}], "agreement_of_the_functionals": {"shifts_whose_sign_they_agree_on": 7, "shifts_whose_sign_they_disagree_on": 0, "their_mean_span": "0.14 eV, or 21% of the shifts' mean size"}, "clean_face's_top_atoms'_binding_energies_in_r²SCAN_eV": ["Ru bonded to 9 Ru, 0.0 Å deep: 279.65", "Ru bonded to 12 Ru, 2.0 Å deep: 280.16"], "structure": {"about": "In Å, with z along the outward normal. The atoms with lines are numbered, and the rest of the species and the slab's nearest atoms follow.", "cell_ang": [[10.788, 0.0, 0.0], [-5.394, 9.343, 0.0], [0.0, 0.0, 21.0]], "atoms": ["Al1 0.00 0.00 0.00", "O2 -1.52 -0.88 0.19", "C3 -0.17 1.91 0.57", "C4 -2.23 -1.88 0.91", "C5 -3.40 -1.23 1.61", "Ru6 -1.48 -0.82 -2.00", "Ru7 1.37 -0.81 -1.96", "H 0.69 2.04 1.24", "H -1.11 1.94 1.13", "H -0.17 2.84 -0.03", "C 1.67 -0.95 0.55", "H 2.45 -1.44 -0.08", "H 1.33 -1.75 1.21", "H 2.23 -0.19 1.11", "C -1.31 -2.66 1.82", "H -4.02 -1.99 2.10", "H -4.02 -0.70 0.89", "H -3.05 -0.52 2.36", "H -2.64 -2.60 0.15", "H -0.53 -3.16 1.23", "H -0.84 -2.00 2.55", "H -1.87 -3.43 2.35", "Ru -2.76 -3.13 -2.04", "Ru -0.05 1.64 -1.95", "Ru -2.74 0.01 -4.09", "Ru -1.39 -2.33 -4.09", "Ru 2.65 0.01 -4.09", "Ru 3.98 -5.42 -2.05", "Ru 1.29 -2.33 -4.09", "Ru 2.65 -3.14 -2.06", "Ru 4.03 -0.76 -2.05", "Ru -0.04 0.01 -4.04", "Ru -4.12 -0.76 -2.05", "Ru -2.78 1.58 -2.05", "Ru 2.68 1.59 -2.04", "Ru -4.07 -5.43 -2.05", "Ru -0.05 -3.16 -2.05"]}, "run_times": ["the ground state of a slab in VASP, in PBEsol and then RPBE and then r²SCAN (84 atoms): 1,781 s on 16 vCPUs (AMD EPYC).", "a core hole of a slab in VASP, in PBEsol and then RPBE and then r²SCAN, 7 runs (84 atoms): 981 to 1,903 s each on 16 vCPUs (AMD EPYC)."]}